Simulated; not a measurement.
{"fragment": "SiHCl3", "formula": "SiHCl3", "covered_by": "Cl*, 14 in the cell, or 10.3 a nm²", "face": "C54-TiSi₂(111)", "about": "Part of a network of reactions for the thermal atomic layer deposition of TiSi2 on itself. The slab was cut from the crystal at rev-vdW-DF2's lattice (a = 4.805, b = 8.267, c = 8.541 Å), and is 6.9 Å thick, with its lowest 42% of atoms held and Si outermost. In rev-vdW-DF2 it had the lowest surface energy of 26 endings of 9 low-index faces that aren't polar, each in its smallest cell, at chemical potentials midway between those of the film's equilibria with its two neighbouring solids. In rev-vdW-DF2's tests of this slab with Cl, CO and an adatom, a finer k-mesh than the energies' moved an energy of adsorption by up to 0.01 eV (1.1%), a wider cell (where the site was the same) by 0.006 eV (0.5%), and more held layers by 0.04 eV (3.5%), where the percentages are of those energies' mean size. The film is taken to be this form of the crystal, though it may grow in another, or be amorphous.", "method": "Plane-wave PAW DFT in our DFT code. rev-vdW-DF2 made the structures and vibrations, from starts that learned potentials proposed, and r²SCAN+rVV10, optB88-vdW and RPBE are single points on those structures. optB88-vdW is close kin to rev-vdW-DF2, so their agreement shows little. RPBE has no dispersion, so it binds large fragments too weakly, to the slab and to each other. A star marks what is adsorbed. Energies are electronic, with no zero-point energy unless they say so. PET-MAD ran with D3 dispersion. The slab is Ti24Si48, with its lowest 30 atoms held, in a cell of 1.36 nm² by 27.5 Å, with a dipole correction. Its k-mesh is 2×2 shifted for structures and 3×3 for energies, which are extrapolated from a Gaussian smearing of 0.2 eV. Each energy had a search for lower electronic states. rev-vdW-DF2's also tested for a magnet, and the other methods have spin only where it found one. In a bond or a structure the slab's atoms are marked (s) and the layer's (l), and z is from the slab's highest atom under the layer alone. Atoms count as bonded within 1.22 times the sum of their covalent radii plus 0.1 Å, and hollows of different stacking aren't told apart. Wavenumbers are with the slab held still, so by the reduced mass the stretch of a bond to one of its atoms is too low, by up to about half where that atom is much the lighter. The layer is held still too, so the stretch of a heavy atom's bond to one of its light atoms can be several times too low. The layer's copies are spectators, and whatever the equation names is added to them. Every structure has that same count, which stay whole on the slab but are arranged anew, and its energy is taken against the layer alone, as its own search arranged it, which needn't be the lowest way. What is added can squeeze the spectators into the rest of a small cell, which can cost more than on a wide face at this coverage. Only a metal atom that is added, bare or in a complex, may bond to spectators, and not if one of its ligands is their like. Any other bond to one counts as another species, and so as another step. Whether such a layer would form, or last at a process's temperature, isn't tested here.", "the_layer_alone_in_rev-vdW-DF2": {"copies_by_their_bonds": {"Cl to 1 Si and 1 Ti": 6, "Cl to 1 Si": 6, "Cl to 1 Si and 2 Ti": 2}, "it_rebuilds_the_face": "It moves atoms of the slab by up to about 1.6 Å."}, "known_errors": ["Against 9 binding energies of H, O and small molecules on Ru, Rh and Ir, derived from measurements, the mean absolute error was 0.33 eV (29% of the mean size) in rev-vdW-DF2, 0.49 (43%) in r²SCAN+rVV10, 0.33 (29%) in optB88-vdW and 0.29 (25%) in RPBE. In rev-vdW-DF2, all of them were too strong. RPBE's error is mostly that of NH₃ and two alkanes, which it binds too weakly or not at all. In rev-vdW-DF2, 7 differences between them of over 0.2 eV (0.61 on average) were 25% off, and 100% had the right sign. So rev-vdW-DF2 missed our pass mark (0.2 eV and 25%, with differences under 50% off and 85% right in sign). Trends between faces are barely tested. No measured case had a halogen, a precursor or a large ligand, or was on Mo or a compound.", "That check is of clean faces. Among spectators only two values were checked, water's binding among O on Ru and CO's barrier to burning among O on Rh (with 0.44 of a layer, against the measured 0.5), and the mean absolute error was 0.18 eV (20% of the mean size) in rev-vdW-DF2, 0.33 (37%) in r²SCAN+rVV10, 0.18 (21%) in optB88-vdW and 0.27 (30%) in RPBE. These are too few for a pass.", "A lower arrangement may exist. A fragment that is no step's reactant has seldom had such a start.", "Of 161 random states and tops on covered faces, a search twice as long from another seed found one lower by over 0.1 eV for 29 (18%), by 1.12 eV at most, and only a higher one for 25. It found one for 1 of the 2 that had none.", "In 14 random cases with no spin in the narrower cells, VASP's r²SCAN+rVV10 gave the saddles' heights over their two ends within 0.008 eV of this program's on average (1.0% of their mean size), and 0.04 eV at worst."], "search": "The learned potential PET-MAD relaxed 112 starts, and then 64 changes to the lowest. The starts brought the free molecule down onto the layer or into a hole in it, or took its poses from the clean face, so a lower form may lie behind a barrier. One more had DFT's state on the clean face, held while the spectators settled. Some were set aside, as one of the slab's atoms left its site (22 starts). Another learned potential relaxed the lowest again. DFT relaxed 6 of the proposed structures.", "reaction": "SiHCl3(g) → SiHCl3*", "its_energy_eV": {"covered": {"rev-vdW-DF2": -0.4, "r²SCAN+rVV10": -0.41, "optB88-vdW": -0.55, "RPBE": 0.26, "range": "0.81 eV, 200% of their mean size (0.15 eV without RPBE)", "signs": "differ, but only by RPBE's"}}, "in_rev-vdW-DF2": {"bonded": "it lies clear of the slab", "bonds_to_the_slab_Å": "none, and the nearest contact is 3.51 Å", "own_bonds_Å": {"Cl1–Si2": 2.04, "Si2–H3": 1.48, "Si2–Cl4": 2.04, "Si2–Cl5": 2.05}, "bader_charge_e": 0.0, "bader_charges_e": {"Cl1": -0.73, "Si2": 2.81, "H3": -0.62, "Cl4": -0.72, "Cl5": -0.73}, "work_function_eV": {"the_layer_alone": 5.29, "with_it": 5.37}, "wavenumbers_cm-1": "6 22 24 37 39 54 165 167 240 468 567 576 769 780 2217", "to_the_nearest_spectators_Å": ["H3–Cl(l) 3.04", "Cl5–Cl(l) 3.62", "Cl5–Cl(l) 3.71"], "structure_Å": "Cl1 0.00 0.00 4.47; Si2 1.59 0.81 3.48; H3 1.69 0.19 2.14; Cl4 3.31 0.48 4.52; Cl5 1.30 2.83 3.27; Cl(l) 1.57 -2.47 0.67; Cl(l) 1.40 2.03 -0.27; Cl(l) -0.85 3.98 0.46"}, "notes": ["So that value says nothing of the layer's effect, and isn't given."], "notes_on_the_results": {"doubts": ["SiHCl3*, with the layer, moves an atom of the slab by about 1.91 Å, so it doesn't simply lie on the face as that was cut."]}, "run_times": ["a search for a fragment's layers with the learned potential PET-MAD (96 atoms): 2,036 s on 16 vCPUs (AMD EPYC).", "anneals by molecular dynamics, and relaxations with a learned potential, and not DFT (86 atoms): 77 s on one shared H100.", "relaxations with a learned potential, and not DFT, 2 runs (86 to 91 atoms): 2 s each on one shared H100.", "rev-vdW-DF2 relaxation of a slab in our DFT code, 11 runs (86 to 91 atoms): 74 to 395 s each on 16 vCPUs (AMD EPYC, Intel Xeon).", "rev-vdW-DF2 single point on a slab in our DFT code, with a search for lower electronic states, 6 runs (86 to 91 atoms): 29 to 923 s each on 16 vCPUs (AMD EPYC, Intel Xeon).", "a search for a fragment's poses with the learned potential PET-MAD (77 atoms): 491 s on 16 vCPUs (AMD EPYC).", "a search for a fragment's poses among spectators with the learned potential PET-MAD (91 atoms): 603 s on 16 vCPUs (Intel Xeon).", "a search for spectators' places around a held fragment with the learned potential PET-MAD (91 atoms): 205 s on 16 vCPUs (AMD EPYC).", "r²SCAN+rVV10 single point on a slab in our DFT code, with a search for lower electronic states, 3 runs (86 to 91 atoms): 132 to 484 s each on 16 vCPUs (AMD EPYC, Intel Xeon).", "optB88-vdW single point on a slab in our DFT code, with a search for lower electronic states, 3 runs (86 to 91 atoms): 47 to 48 s each on 16 vCPUs (AMD EPYC).", "RPBE single point on a slab in our DFT code, with a search for lower electronic states, 3 runs (86 to 91 atoms): 45 to 66 s each on 16 vCPUs (Intel Xeon).", "rev-vdW-DF2 force constants of an adsorbate by finite differences in our DFT code (91 atoms): 423 s on 16 vCPUs (AMD EPYC)."]}